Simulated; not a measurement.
{"material": "amorphous Al₄₈La₂₃B₁₆Si₁₃ oxynitride with 31% N", "family": "silicate glasses and oxynitrides", "design": {"base": "Al", "second": "Si", "second_percent": 13, "third": "B", "third_percent": 16, "fourth": "La", "fourth_percent": 23, "nitrogen": 31}, "nominal_atomic_percent": {"Al": 20.38, "B": 6.79, "La": 9.77, "N": 17.84, "O": 39.7, "Si": 5.52}, "method": "One cell of this glass, which learned potentials quenched from the melt and DFT then relaxed. One cell's values scatter about the glass's. Springs kept the hot anions from pairing. So fast a quench leaves more disorder than a real glass has, and the composition may really crystallise or unmix. VASP then calculated the cells in r²SCAN+rVV10 at one k-point, without spin. A learned potential proposes how the ions follow a strain or a field, and directions in which it slides are pinned. That can leave one cell's modulus a fifth too high. The moduli are Voigt's averages, an upper bound. Neighbours are counted within 1.32 times the cation's usual distance to its three nearest anions, and their means are over the cations. The mean bond length averages each kind of bond's median. The formation energy is from the elements' crystals and molecules, with no correction. The electrons' responses are plain r²SCAN's. The spectrum is of independent electrons on a finer mesh, with the empty bands raised by HSE06's shift. Tauc's line is fitted where α is 30,000 to 200,000 per cm, and no gap is given where it ends well below the cells' lowest transitions. The index is at 633 nm, from ε∞ in a finite field, with that spectrum's dispersion.", "check_against_measurements": {"summary": "Against measurements on dense films and bulk glasses of oxides and oxynitrides, this method's mean error, and its root-mean-square error in a change, were: density 1% low and 5% (45 cases); Young's modulus 18% low and 21% (29 cases); index 1% high and 3% (34 cases); dielectric constant κ 3% low and 37% (76 cases); Tauc gap 13% low and 23% (31 cases, and 1 with no value). Over amorphous materials of all sorts, they were 1% high and 2% for 50 bond lengths, and 1% high and 13% for 53 coordination numbers. No formation energy or thermal conductivity was compared.", "properties": {"density": {"bar": "met", "least_change_taken_as_resolved": "12%"}, "Young's modulus": {"bar": "missed, with an error in a change of 21% (23% among films), against a bar of 11% and 64% for predicting no change", "least_change_taken_as_resolved": "26%"}, "refractive index": {"bar": "missed, with an error in a change of 4.1% among films, against a bar of 3.5% and 19% for predicting no change", "least_change_taken_as_resolved": "7%"}, "dielectric constant κ": {"bar": "missed, with an error in a change of 37% (45% among films), against a bar of 15% and 90% for predicting no change", "least_change_taken_as_resolved": "57%"}, "Tauc gap": {"bar": "missed, with an error in a change of 23%, against a bar of 9% and 39% for predicting no change", "least_change_taken_as_resolved": "26%"}, "mean bond length": {"bar": "missed, with an error in a change of 2.7% among films, against a bar of 2% and 22% for predicting no change", "least_change_taken_as_resolved": "4%"}, "mean coordination number": {"bar": "missed, with an error in a change of 13% (15% among films), against a bar of 10% and 69% for predicting no change", "least_change_taken_as_resolved": "17%"}}}, "atoms_in_the_cell": {"Al": 20, "B": 6, "La": 10, "N": 18, "O": 39, "Si": 6}, "density_g_per_cm3": 3.918, "youngs_modulus_gpa": 111.87, "mean_coordination": 4.548, "mean_bond_length_angstrom": 2.016, "formation_energy_ev_per_atom": -2.608, "static_dielectric_constant": 12.194, "refractive_index": 1.879, "tauc_gap_ev": 4.733, "bulk_modulus_gpa": 101.824, "shear_modulus_gpa": 42.475, "electronic_dielectric_constant": 3.442, "hse06_gap_between_levels_at_gamma_ev": 4.113, "failures": [], "structure_from_the_learned_potential": {"cubic_cell_side_angstrom": 10.876, "positions_angstrom": {"Al": [[8.848, 2.566, 2.899], [2.542, 2.408, 7.091], [4.175, 5.827, 9.901], [2.001, 3.508, 1.859], [1.812, 9.812, 10.489], [0.932, 1.815, 4.441], [6.191, 1.62, 9.065], [8.797, 1.175, 7.611], [10.374, 5.336, 3.514], [2.939, 7.635, 8.645], [10.052, 3.198, 8.226], [3.134, 1.86, 10.156], [9.454, 7.627, 1.589], [1.789, 7.165, 5.958], [7.864, 3.943, 10.15], [3.82, 10.565, 8.264], [5.724, 8.366, 10.282], [8.391, 10.649, 2.057], [9.063, 0.695, 4.692], [1.578, 4.477, 9.342]], "B": [[3.578, 8.277, 4.505], [7.425, 6.098, 10.576], [3.577, 9.5, 1.369], [5.295, 10.265, 1.805], [7.609, 9.945, 8.896], [8.223, 5.289, 2.007]], "La": [[5.793, 7.583, 6.816], [0.533, 10.345, 7.312], [5.936, 7.131, 2.46], [9.518, 6.85, 7.7], [1.837, 6.356, 1.234], [0.817, 9.438, 3.431], [5.416, 3.85, 1.412], [7.79, 4.414, 5.387], [10.523, 1.409, 10.645], [3.917, 5.064, 4.636]], "N": [[3.972, 10.741, 2.09], [8.769, 9.017, 8.858], [3.008, 0.675, 6.804], [2.605, 9.384, 8.927], [5.022, 9.109, 0.973], [7.621, 5.071, 0.728], [0.316, 4.583, 7.917], [10.541, 1.419, 8.332], [3.552, 2.488, 0.905], [8.844, 4.377, 2.871], [10.14, 5.102, 5.333], [2.032, 1.93, 2.997], [7.615, 0.501, 8.809], [8.95, 9.317, 1.007], [4.807, 7.636, 4.481], [2.378, 6.136, 9.627], [2.305, 8.942, 1.188], [7.57, 1.775, 4.076]], "O": [[10.105, 2.056, 4.055], [10.737, 7.122, 2.73], [6.994, 7.335, 0.019], [7.848, 6.721, 6.306], [8.81, 1.423, 1.554], [4.758, 4.488, 9.002], [6.595, 2.775, 10.342], [1.834, 5.43, 5.776], [9.252, 10.262, 3.537], [5.316, 0.37, 4.945], [6.457, 10.766, 2.444], [5.971, 2.625, 7.628], [1.312, 3.966, 0.181], [0.397, 8.031, 6.502], [0.799, 4.59, 2.67], [4.504, 0.942, 9.359], [9.449, 3.393, 9.875], [4.709, 7.38, 9.192], [0.755, 0.146, 4.997], [2.329, 7.591, 4.274], [1.901, 0.691, 10.56], [8.239, 6.663, 2.42], [6.343, 9.363, 9.041], [5.964, 5.023, 3.469], [3.208, 7.343, 6.945], [2.417, 2.878, 8.835], [9.104, 0.108, 6.284], [0.083, 9.802, 10.131], [1.213, 2.921, 5.895], [8.679, 2.941, 7.133], [3.265, 4.698, 2.45], [7.637, 5.581, 9.309], [3.245, 9.634, 4.782], [4.621, 6.014, 0.689], [4.927, 2.044, 3.091], [4.808, 9.802, 6.973], [5.681, 5.105, 6.539], [10.08, 7.344, 10.778], [3.764, 3.549, 6.597]], "Si": [[6.096, 1.105, 3.759], [5.071, 3.942, 7.512], [3.494, 1.494, 2.279], [4.061, 10.654, 5.794], [9.591, 8.903, 10.33], [0.56, 4.513, 6.208]]}}, "structure_relaxed_by_dft": {"cubic_cell_side_angstrom": 10.879, "positions_angstrom": {"Al": [[8.863, 2.541, 2.899], [2.53, 2.422, 7.1], [4.164, 5.854, 9.909], [2.013, 3.507, 1.875], [1.787, 9.817, 10.517], [0.937, 1.803, 4.459], [6.174, 1.597, 9.067], [8.769, 1.193, 7.618], [10.37, 5.33, 3.506], [2.92, 7.639, 8.638], [10.038, 3.215, 8.218], [3.154, 1.863, 10.171], [9.446, 7.627, 1.592], [1.806, 7.153, 5.947], [7.843, 3.931, 10.136], [3.768, 10.566, 8.266], [5.741, 8.374, 10.263], [8.398, 10.64, 2.038], [9.103, 0.671, 4.69], [1.578, 4.475, 9.344]], "B": [[3.61, 8.287, 4.506], [7.428, 6.095, 10.573], [3.577, 9.519, 1.362], [5.3, 10.281, 1.79], [7.661, 9.928, 8.851], [8.22, 5.263, 1.995]], "La": [[5.807, 7.602, 6.847], [0.477, 10.339, 7.351], [5.962, 7.164, 2.451], [9.537, 6.831, 7.685], [1.82, 6.349, 1.229], [0.828, 9.398, 3.472], [5.398, 3.87, 1.413], [7.776, 4.428, 5.372], [10.599, 1.526, 10.674], [3.932, 5.102, 4.632]], "N": [[3.976, 10.743, 2.101], [8.87, 9.046, 8.825], [2.989, 0.685, 6.807], [2.544, 9.382, 8.927], [5.027, 9.136, 0.936], [7.618, 5.059, 0.715], [0.324, 4.583, 7.905], [10.518, 1.432, 8.349], [3.537, 2.494, 0.928], [8.85, 4.348, 2.849], [10.124, 5.087, 5.326], [2.047, 1.935, 3.028], [7.585, 0.475, 8.789], [8.85, 9.274, 0.991], [4.847, 7.664, 4.482], [2.36, 6.14, 9.626], [2.302, 8.945, 1.21], [7.594, 1.755, 4.073]], "O": [[10.124, 2.047, 4.048], [10.738, 7.126, 2.736], [6.989, 7.329, 0.009], [7.854, 6.729, 6.323], [8.869, 1.4, 1.542], [4.754, 4.52, 9.007], [6.589, 2.745, 10.351], [1.816, 5.426, 5.743], [9.265, 10.245, 3.517], [5.311, 0.364, 4.94], [6.465, 10.775, 2.443], [5.953, 2.624, 7.644], [1.311, 3.943, 0.179], [0.42, 8.035, 6.485], [0.787, 4.588, 2.647], [4.494, 0.915, 9.368], [9.453, 3.437, 9.869], [4.679, 7.409, 9.203], [0.71, 0.132, 5.008], [2.373, 7.568, 4.271], [1.935, 0.687, 10.569], [8.253, 6.638, 2.422], [6.434, 9.25, 8.967], [5.979, 5.032, 3.464], [3.22, 7.323, 6.941], [2.421, 2.875, 8.849], [9.084, 0.115, 6.298], [0.051, 9.882, 10.272], [1.203, 2.915, 5.899], [8.66, 2.961, 7.141], [3.263, 4.712, 2.465], [7.645, 5.577, 9.299], [3.239, 9.636, 4.788], [4.614, 6.032, 0.695], [4.947, 2.052, 3.093], [4.781, 9.811, 6.988], [5.694, 5.103, 6.543], [10.113, 7.367, 10.795], [3.746, 3.572, 6.605]], "Si": [[6.112, 1.098, 3.759], [5.063, 3.951, 7.52], [3.5, 1.491, 2.295], [4.049, 10.671, 5.801], [9.591, 8.926, 10.353], [0.551, 4.508, 6.195]]}}, "run_times": ["melt and quench on the learned potential PET-MAD-S 1.6, 6 runs (99 to 101 atoms): 4,846 to 6,591 s each on 4 vCPUs (AMD EPYC).", "r²SCAN+rVV10 relaxation in VASP, 6 runs (99 to 101 atoms): 410 to 1,268 s each on 16 vCPUs (AMD EPYC).", "r²SCAN response to a field in VASP, 4 runs (99 to 101 atoms): 1,200 to 1,924 s each on 16 vCPUs (AMD EPYC).", "r²SCAN+rVV10 force constants in VASP, 4 runs (99 to 101 atoms): 455 to 864 s each on 16 vCPUs (AMD EPYC, Intel Xeon).", "r²SCAN+rVV10 elastic constants in VASP, 6 runs (99 to 101 atoms): 720 to 1,636 s each on 16 vCPUs (AMD EPYC, Intel Xeon).", "HSE06 levels in VASP, 4 runs (99 to 101 atoms): 229 to 316 s each on 16 vCPUs (AMD EPYC).", "r²SCAN optical spectrum in VASP, 4 runs (99 to 101 atoms): 497 to 959 s each on 16 vCPUs (AMD EPYC, Intel Xeon)."]}